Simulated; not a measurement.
{"formula": "Y2FeIn", "space_group": "P4/mmm", "property": "orbital make-up of the electronic states", "method": {"name": "r²SCAN, with Löwdin's projections of the states", "program": "our DFT code", "known_error": "In our tests on 61 crystals, our DFT code and VASP agreed within 0.05 eV on a centre and 1 point on a share nine times in ten, but another choice of orbitals often changes a share by 10 to 60% of itself, and typically moves a centre by 0.1 eV, or by 0.3 for an early metal's d and 0.7 for a metal's p."}, "notes": ["Our DFT code projects the states on free atoms' orbitals, made orthogonal by Löwdin's method, and our own script averages over energy, so counts and shares are approximate.", "A shell's centre is the mean energy of the middle 80% of its filled states, over all its element's atoms, and its marks are the means around their 10% and 90% points. Its count includes its share of the bonds, so a formally empty shell has one too.", "Energies are from the Fermi level, and states are counted down to −12 eV, or −17 for Y 4d, In 5s and In 5p. A shell may have gaps between its marks, so its centre is a mean and needn't be a level. Weight in a distant band can pull a mark far out, and the centre too.", "Densities of states are of both spins, and are converged to about 5%, except beside narrow peaks and in dips. Those at the Fermi level are averaged over about 0.1 eV, so beside a steep edge they take in its tail.", "The rest of the states lies in shells that aren't named, such as most elements' outer s, or in no orbital, as between the atoms. Most metals' empty p shells aren't projected on, so their neighbours' counts and shares take in part of that weight.", "The d shell of Y is wide enough to take in part of the neighbours' states, so its weight in the filled states and at the Fermi level can be too high.", "These states are calculated without spin–orbit coupling, which would split In 5p.", "The remaining notes are on the crystal's structure and ground state.", "r²SCAN puts the magnetic metals Cr, Fe and Co too low in energy beside many of their compounds, so one that has been made can seem unstable, most of all where that element is among its competing phases.", "r²SCAN can give a metal moments that are too large, or that the real one lacks, and can choose the wrong order."], "structure": {"cell": {"a": 3.54, "c": 7.658}, "sites": [["Y", "2g", 0, 0, 0.2255], ["Fe", "1c", 0.5, 0.5, 0], ["In", "1d", 0.5, 0.5, 0.5]], "relaxed_in": "r²SCAN", "starting_structure": "a guess, made by putting other elements into a structure that a learned potential had relaxed, and scaling its cell"}, "values": {"filled_shells": {"Y 4d": {"electrons_per_atom": 2.2, "centre_eV": -1.67, "lower_mark_eV": -4.2, "upper_mark_eV": -0.4}, "Fe 3d": {"electrons_per_atom": 6.7, "centre_eV": -2.22, "lower_mark_eV": -3.4, "upper_mark_eV": -0.4}, "In 5s": {"electrons_per_atom": 1.2, "centre_eV": -5.7, "lower_mark_eV": -7.3, "upper_mark_eV": -3.1}, "In 5p": {"electrons_per_atom": 2.3, "centre_eV": -1.94, "lower_mark_eV": -5.0, "upper_mark_eV": -0.5}}, "states_at_the_fermi_level_per_eV_per_atom": 0.69, "mean_states_per_eV_per_atom_in_ranges_from_the_fermi_level": {"−1.5 to 0 eV": 0.96, "−0.3 to 0 eV": 0.81, "0 to 0.3 eV": 0.68, "0 to 1.5 eV": 0.68}, "shares_at_the_fermi_level_percent": {"Fe 3d": 40, "Y 4d": 39, "In 5p": 12, "In 5s": 1, "the rest": 8}, "states_at_the_fermi_level_per_eV_per_atom_of_its_element": {"Y 4d": 0.53, "Fe 3d": 1.1, "In 5s": 0.017, "In 5p": 0.34}}, "ground_state": {"method": "r²SCAN", "program": "our DFT code", "energy_above_hull_meV_per_atom": 168, "magnetic_order": "ferromagnetic"}, "notes_on_the_results": {"notes": ["Within 1.5 eV of the Fermi level the density of states, per eV and atom and averaged over about 0.1 eV, is highest (1.33) at −0.90 eV. It stays above half of that from −1.53 to +0.08 eV, which reaches beyond those 1.5 eV. Within 1.5 eV of the Fermi level it is lowest (0.53) at +0.80 eV."]}, "run_times": {"this_property": ["Our DFT code, r²SCAN single point with density of states (4 atoms, 500 k-points, 3,249-point k-mesh for the density of states, spin-polarised): 49 s on 16 vCPUs (AMD EPYC)."]}}